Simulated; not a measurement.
{"formula": "Ba3Pt2Zn4", "space_group": "C2/m", "property": "orbital make-up of the electronic states", "method": {"name": "r²SCAN, with Löwdin's projections of the states", "program": "our DFT code", "known_error": "In our tests on 61 crystals, our DFT code and VASP agreed within 0.05 eV on a centre and 1 point on a share nine times in ten, but another choice of orbitals often changes a share by 10 to 60% of itself, and typically moves a centre by 0.1 eV, or by 0.3 for an early metal's d and 0.7 for a metal's p."}, "notes": ["Our DFT code projects the states on free atoms' orbitals, made orthogonal by Löwdin's method, and our own script averages over energy, so counts and shares are approximate.", "A shell's centre is the mean energy of the middle 80% of its filled states, over all its element's atoms, and its marks are the means around their 10% and 90% points. Its count includes its share of the bonds, so a formally empty shell has one too.", "In our tests against measurement (in arXiv:1505.05245 and arXiv:2007.11150), r²SCAN put the d states of Zn and Cd 1.6 to 3.2 eV too high.", "Energies are from the Fermi level, and states are counted down to −12 eV, or −17 for Ba 5p and Zn 3d. A shell may have gaps between its marks, so its centre is a mean and needn't be a level. Weight in a distant band can pull a mark far out, and the centre too.", "Densities of states are of both spins, and are converged to about 5%, except beside narrow peaks and in dips. Those at the Fermi level are averaged over about 0.1 eV, so beside a steep edge they take in its tail.", "The empty d shell of Ba is projected on for the shares, and not for the counts.", "The d shell of Ba is wide enough to take in part of the neighbours' states, so its weight at the Fermi level can be too high.", "These states are calculated without spin–orbit coupling, which would split Ba 5p and Pt 5d."], "caution": "Some of these results are doubtful; see the notes after them.", "structure": {"cell": {"a": 12.167, "b": 4.425, "c": 9.125, "beta": 101.08}, "sites": [["Ba", "2a", 0, 0, 0], ["Ba", "4i", 0.33, 0, 0.343], ["Pt", "4i", 0.3866, 0, 0.7255], ["Zn", "4i", 0.0538, 0, 0.3781], ["Zn", "4i", 0.2781, 0, 0.9382]], "relaxed_in": "r²SCAN", "starting_structure": "a calculated one from the Alexandria database"}, "values": {"filled_shells": {"Ba 5p": {"electrons_per_atom": 6.0, "centre_eV": -13.85, "lower_mark_eV": -14.1, "upper_mark_eV": -13.7}, "Pt 5d": {"electrons_per_atom": 9.5, "centre_eV": -2.88, "lower_mark_eV": -3.9, "upper_mark_eV": -2.3}, "Zn 3d": {"electrons_per_atom": 10.0, "centre_eV": -7.48, "lower_mark_eV": -7.7, "upper_mark_eV": -7.3}}, "states_at_the_fermi_level_per_eV_per_atom": 0.67, "mean_states_per_eV_per_atom_in_ranges_from_the_fermi_level": {"−1.5 to 0 eV": 0.35, "−0.3 to 0 eV": 0.59, "0 to 0.3 eV": 0.66, "0 to 1.5 eV": 0.82}, "shares_at_the_fermi_level_percent": {"Ba 5d": 46, "Pt 5d": 6, "the rest": 47}, "states_at_the_fermi_level_per_eV_per_atom_of_its_element": {"Ba 5d": 0.94, "Pt 5d": 0.18, "Zn 3d": 0.007}}, "ground_state": {"method": "r²SCAN", "program": "our DFT code", "energy_above_hull_meV_per_atom": 37, "magnetic_order": "none"}, "notes_on_the_results": {"notes": ["Within 1.5 eV of the Fermi level the density of states, per eV and atom and averaged over about 0.1 eV, is highest (1.16) at +1.10 eV. Within 1.5 eV of the Fermi level it is lowest (0.25) at −0.70 eV.", "The rest of the states lies in shells that aren't named, such as most elements' outer s, or in no orbital, as between the atoms. At the Fermi level it is so large that the named shells are a poor description. Most metals' empty p shells aren't projected on, so their neighbours' counts and shares take in part of that weight."]}, "run_times": {"this_property": ["Our DFT code, r²SCAN single point with density of states, 2 runs (9 atoms, 324 k-points, 2,048-point k-mesh for the density of states): 64 to 68 s each on 16 vCPUs (AMD EPYC).", "Of these, the runs added for the analysis of the shells (methods run: r²SCAN) used 17 vCPU-minutes.", "Of these, the runs added for the analysis of the Fermi level (methods run: r²SCAN) used 18 vCPU-minutes.", "A calculation may also rest on runs that weren't added for it."]}}